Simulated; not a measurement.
{"formula": "Y10RuZn3", "space_group": "P6_3/mmc", "property": "orbital make-up of the electronic states", "method": {"name": "r²SCAN, with Löwdin's projections of the states", "program": "our DFT code", "known_error": "In our tests on 61 crystals, our DFT code and VASP agreed within 0.05 eV on a centre and 1 point on a share nine times in ten, but another choice of orbitals often changes a share by 10 to 60% of itself, and typically moves a centre by 0.1 eV, or by 0.3 for an early metal's d and 0.7 for a metal's p."}, "notes": ["Our DFT code projects the states on free atoms' orbitals, made orthogonal by Löwdin's method, and our own script averages over energy, so counts and shares are approximate.", "A shell's centre is the mean energy of the middle 80% of its filled states, over all its element's atoms, and its marks are the means around their 10% and 90% points. Its count includes its share of the bonds, so a formally empty shell has one too.", "In our tests against measurement (in arXiv:1505.05245 and arXiv:2007.11150), r²SCAN put the d states of Zn and Cd 1.6 to 3.2 eV too high.", "Energies are from the Fermi level, and states are counted down to −12 eV, or −17 for Y 4d and Zn 3d. A shell may have gaps between its marks, so its centre is a mean and needn't be a level. Weight in a distant band can pull a mark far out, and the centre too.", "Densities of states are of both spins, and are converged to about 5%, except beside narrow peaks and in dips. Those at the Fermi level are averaged over about 0.1 eV, so beside a steep edge they take in its tail.", "The rest of the states lies in shells that aren't named, such as most elements' outer s, or in no orbital, as between the atoms. Most metals' empty p shells aren't projected on, so their neighbours' counts and shares take in part of that weight.", "The d shell of Y is wide enough to take in part of the neighbours' states, so its weight in the filled states and at the Fermi level can be too high."], "caution": "The crystal's structure or ground state is in some doubt; see the notes after the results.", "structure": {"cell": {"a": 9.533, "c": 9.546}, "sites": [["Y", "2a", 0, 0, 0], ["Y", "6h", 0.542, 0.084, 0.25], ["Y", "12k", 0.2077, 0.4154, 0.0608], ["Ru", "2c", "1/3", "2/3", 0.25], ["Zn", "6h", 0.8845, 0.769, 0.25]], "relaxed_in": "r²SCAN", "starting_structure": "a guess, made by putting other elements into another crystal's structure, and relaxing or resizing it with learned potentials"}, "values": {"filled_shells": {"Y 4d": {"electrons_per_atom": 2.1, "centre_eV": -1.23, "lower_mark_eV": -3.1, "upper_mark_eV": -0.2}, "Ru 4d": {"electrons_per_atom": 7.6, "centre_eV": -2.29, "lower_mark_eV": -2.7, "upper_mark_eV": -1.3}, "Zn 3d": {"electrons_per_atom": 9.9, "centre_eV": -6.95, "lower_mark_eV": -7.1, "upper_mark_eV": -6.9}}, "states_at_the_fermi_level_per_eV_per_atom": 0.78, "mean_states_per_eV_per_atom_in_ranges_from_the_fermi_level": {"−1.5 to 0 eV": 0.88, "−0.3 to 0 eV": 0.93, "0 to 0.3 eV": 0.73, "0 to 1.5 eV": 0.98}, "shares_at_the_fermi_level_percent": {"Y 4d": 78, "Ru 4d": 2, "the rest": 20}, "states_at_the_fermi_level_per_eV_per_atom_of_its_element": {"Y 4d": 0.85, "Ru 4d": 0.22, "Zn 3d": 0.011}}, "ground_state": {"method": "r²SCAN", "program": "our DFT code", "energy_above_hull_meV_per_atom": 14, "magnetic_order": "ferromagnetic", "kind_of_order_is_decided_in_this_method": false}, "notes_on_the_results": {"notes": ["Within 1.5 eV of the Fermi level the density of states, per eV and atom and averaged over about 0.1 eV, is highest (1.50) at the upper end of that range. Within 1.5 eV of the Fermi level it is lowest (0.40) at −1.40 eV.", "The remaining notes are on the crystal's structure and ground state.", "The magnetic order is undecided, since the lowest states are too close to rank with confidence. DFT often gives a metal weak moments that the real one lacks, so this one's may not be real."]}, "run_times": {"this_property": ["Our DFT code, r²SCAN single point with density of states, 2 runs (28 atoms, 448-point k-mesh for the density of states, spin-polarised): 1.9 min (100 k-points) and 2.6 min (294 k-points) on 16 vCPUs (AMD EPYC)."]}}